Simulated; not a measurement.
{"material": "FeAl on AlGaAs₂(110)", "family": "semiconductors under one contact", "design": {"semiconductor": "AlGaAs2", "face": "(110)", "contact": "FeAl"}, "method": "Our DFT code. The contact is strained by up to 7% to fit the semiconductor's face, in up to eight orientations. For each, the learned potential PET-MAD searches where the two crystals end and how their outer atoms lie. Cells are ranked by its interface energy plus its energy for straining 1 nm of the contact. The lowest four, of those within 0.4 J/m² of the lowest, are relaxed in r²SCAN with PAW at 480 eV. Each alternates semiconductor and contact, with no vacuum and two interfaces, which are searched separately. Unless the face is polar, its barrier is the mean of the two. The electrostatic potential in the semiconductor's middle places the bulk's HSE06 band edges against r²SCAN's Fermi level, and the result is the mean over the cells. A cell's k-mesh is shifted to leave out the zone's centre and its other high-symmetry points, so that r²SCAN's narrow gap holds the Fermi level back less. VASP supplied the edges' small steps from the k-mesh to the true extrema, and the valence edge's rise by spin–orbit coupling.", "check_against_measurements": {"summary": "The calculated electron barriers were compared with 84 published values, for cleanly laid metals and a few silicides on 16 semiconductors, and their difference between two semiconductors under one contact was 0.42 eV off (root mean square), or 0.38 eV without two partly finished cases. Diamond, SiC, GaN and ZnO were then set aside, as their barriers had been 0.6 to 1.2 eV off in separate checks of changing the contact, and on the other eleven it was 0.30 eV off, against 0.58 eV for predicting none, with barriers that were 0.16 eV too low on average, and nearly 0.4 eV on ZnS, ZnTe and CdTe. The difference between two contacts on one III–V crystal was worse than predicting none, and so was that between two nitrides or other such compounds on Si or Ge. On Ge, counting a later comparison, six of the seven contacts that were calculated under 0.35 eV measure 0.49 to 0.60. The ordered alloys, InAs, GaSb, AlSb, AlP, BP, BAs, BeTe, CdSe, the polar faces of CdS, compound contacts on any of these but Si and Ge, hole barriers, interface energies and the effect of changing the face are unchecked.", "properties": {"electron barrier": {"bar": "missed, with an error in a change of 0.42 eV, against a bar of 0.40 and 1.50 for predicting no change, once two partly finished cases are counted", "least_change_taken_as_resolved": "0.45 eV"}}, "failed": {"a barrier's change between two contacts on one III–V crystal": "an error in a change of 0.22 eV, against a bar of 0.40 and 0.17 for predicting no change", "a barrier's change between two nitrides or other such compounds on Si or Ge": "an error in a change of 0.36 eV, against a bar of 0.40 and 0.26 for predicting no change"}}, "no_result": "2 of its 3 cells gave no result, as their electrons didn't reach self-consistency, their distances or energies were impossible, or their runs were lost.", "run_times": ["structure search with the learned potential PET-MAD, 3 runs (116 to 175 atoms): 535 to 801 s each on 16 vCPUs (AMD EPYC, Intel Xeon).", "r²SCAN relaxation in our DFT code (166 atoms): 991 s on 16 vCPUs (AMD EPYC).", "r²SCAN single point in our DFT code (166 atoms): 1,926 s on 60 vCPUs (Intel Xeon).", "r²SCAN relaxation in our DFT code, with no result, 2 runs: 1,914 to 7,555 s each on 16 vCPUs (AMD EPYC)."]}